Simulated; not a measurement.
{"formula": "C", "space_group": "Fd-3m", "property": "point defect", "of": {"defect": "interstitial As"}, "method": {"name": "HSE06 supercell at one k-point, with the atoms relaxed from where r²SCAN left them after a search in PBEsol, and corrected for its size, with r²SCAN's changes of energy in a larger supercell of 280 atoms", "program": "VASP 6.6.1, with our DFT code for the band gap and the permittivities, and pydefect 0.10.1 for the correction", "known_error": "This sort of defect wasn't checked systematically, but donors' levels deeper than 0.1 eV were 0.3 eV from measured ones on average, and anion vacancies' 0.5 eV; those tests had no larger supercell and no relaxation in the hybrid. This method failed a later check on impurities of many sorts, though it would have passed without the cases in Ge. It missed 11 of 52 measured levels, and we allowed at most a fifth. With each missed one put at a band edge, it was off by 17% of the gap on average, and a guess of mid-gap by 24%. That leaves out 54 more, which it hadn't settled or hadn't been run for. Of the 33 in hosts other than Ge it missed 2, and was off by 9%, against that guess's 24%."}, "notes": ["The remaining notes are on the crystal's structure and ground state.", "A real form can lie above another if it is made at high pressure or temperature. DFT can also misrank two forms, as r²SCAN puts rutile above anatase, and hcp Co above bcc.", "The gap in r²SCAN is typically 20 to 30% too narrow, by our tests."], "caution": "Some of these results are doubtful; see the notes after them.", "structure": {"origin_choice": 2, "cell": {"a": 3.56}, "sites": [["C", "8a", 0.125, 0.125, 0.125]], "relaxed_in": "r²SCAN", "starting_structure": "a measured one from the Crystallography Open Database"}, "values": {"host_band_gap_eV": 5.3, "stable_charges": null, "transition_levels": [{"charges": "+2/-1", "above_valence_band_eV": null, "below_conduction_band_eV": null}]}, "ground_state": {"method": "r²SCAN", "program": "our DFT code", "energy_above_hull_meV_per_atom": 113, "magnetic_order": "none"}, "notes_on_the_results": {"notes": ["Charges from +3 to −3 were calculated, in a supercell of 128 atoms whose images lie 10.1 Å apart. There, at one mean-value k-point, away from Γ, VASP relaxed 20 defect structures with PBEsol, and then, with r²SCAN, the best at each charge that the defect held. A relaxation stops, often at its first step in the second functional, once it is predicted to gain under 4 meV more in the first or 8 meV in the second, and that gain is counted. One that runs out of steps may have up to 50 meV left. The size correction (after Kumagai and Oba) uses a static permittivity of 5.8.", "VASP then relaxed the perfect cell and seven of the defect's structures in HSE06, on the same lattice. The perfect cell's atoms hardly moved. The valence-band top is the perfect cell's highest level, moved by r²SCAN's step from its k-point to the true top, and the gap of 5.3 eV is HSE06's by our DFT code.", "With r²SCAN, VASP also relaxed the states that are stable or nearly so in a larger supercell, of 280 atoms whose images lie 12.8 Å apart, and corrected them likewise. That changed their energies by −0.60 eV at +2, −0.69 eV at +1, −0.88 eV at 0, −1.06 eV at −1 and −1.29 eV at −2. HSE06 wasn't run in that cell, and its energies at those charges are given the same changes. A still larger cell might move a level by up to as much again, either way.", "As the Fermi level rises through the gap, the defect's charge seems to go from +2 to −1. (+2/−1) isn't settled: at a charge of +1, a further electron may well be held like the one before it, but this method can't show by how much. Whatever that state's energy, the charges +2 and 0 cross 3.89 eV above the valence-band top and 1.41 eV below the conduction-band bottom. The charge of −1 may not be stable at all, since the state at a charge of +1 may lie lower.", "Counting from the valence-band top, the study from r²SCAN's energies, in the same gap, has (+2/−1) unsettled at 3.92 eV; (−1/−2) at 5.22 eV. Not all of that study's levels are settled.", "At a charge of −1, it has 3 C at 1.58 to 1.73 Å, and one C atom has moved 0.9 Å away from it. At a charge of +2, with one unpaired electron and 49% of the atoms' spin on one C, it has 5 C at 1.75 to 2.12 Å, and one C atom has moved 1.7 Å away from it.", "The defect's own relaxation in HSE06 gained 0.01 eV at +3, 0.01 eV at +2, 0.01 eV at +1, 0.05 eV at 0, 0.01 eV at −1, 0.01 eV at −2 and 0.03 eV at −3.", "The following capture's numbers are only for information, and aren't settled, since one of its two states isn't counted as stable. At a charge of −1 the defect can capture a hole from the valence-band top, which frees 3.78 eV. The atoms then move, by 1.1 amu^½ Å in mass-weighted distance, and give 0.27 eV to phonons, so the emission peaks at 3.52 eV. By the forces that set off that motion, the phonons' mean energy is 79 meV, and so the Huang–Rhys factor is 3.4. That makes the band 0.34 eV wide at half its height in the cold, and 0.36 eV at 300 K. The two states' parabolas cross 11.6 eV up, which is the classical barrier to capture without light. Any error in HSE06's gap passes into these energies. This capture is at the level (0/−1), 3.78 eV above the valence-band top and 1.52 eV below the conduction-band bottom. That isn't among the levels above, since the state at a charge of 0 misses being stable by 0.07 eV where it comes nearest. In that state, with one unpaired electron and 56% of the atoms' spin on one As, it has 3 C at 1.56 to 1.70 Å, and one C atom has moved 0.9 Å away from it.", "These further numbers aren't settled. By HSE06's own states, at +3, +2, +1, 0, −1, −2 and −3, (+2/−1) lies 1.45 eV below the conduction-band bottom, and (+2/+1) lies 0.01 eV inside the conduction band.", "Each charge's spin was chosen at a k-point that splits degenerate levels, and in PBEsol unless another came close there, so a higher one may be the true one. Only its likeliest places were calculated, so a lower one may have been missed. At a charge of +1, 0, −1 and −2 the larger supercell changed the energy by far more than is usual, so the two cells may have relaxed to different structures, and the energies and levels there are less sure. Only the nearest neighbours are listed, so longer bonds may be left out.", "HSE06 often makes so wide a gap too narrow, by a few tenths of an eV or, in the widest, by over 2 eV, so levels may lie further from one edge or both than is given, and one just inside the true gap may be missed.", "No functional gave this defect settled charges or levels, so there are none to compare. The defect wasn't calculated in DD-RSH-CAM.", "Across a series of dopants between the atoms in this crystal, r²SCAN, HSE06 and DD-RSH-CAM mostly agree on the trend of the levels that all three give as values. Among 16 dopants, 144 pairs of those levels have the same charges and lie at least 5% of the gap apart in some functional, and all three put 138 of these pairs in the same order. That leaves out any level that one of them doesn't settle, on which they may agree less. On whether a dopant can turn positive, negative, both or neither anywhere in the gap, they agree for 16 of the 16 whose stable charges all three give.", "The remaining notes are on the crystal's structure and ground state.", "Another structure of this formula, a measured one (COD 1200018) in space group R-3m, whose strongest bonds, judged by their lengths, form layers, lies 113 meV per atom below the crystal."]}, "run_times": {"this_property": ["Our DFT code, r²SCAN single point (2 atoms, 9×9×9 k-mesh): 3 s on 4 vCPUs (AMD EPYC).", "Our DFT code, HSE06 single point with band energies (2 atoms, 432 k-points, bands at 2 k-points): 3 s on 16 vCPUs (Intel Xeon).", "Our DFT code, r²SCAN single point with band energies (2 atoms, 12×12×12 k-mesh, bands at 4 k-points): 2 s on 4 vCPUs (AMD EPYC).", "Our DFT code, r²SCAN DFPT Γ-point phonons, permittivity and Born charges with their ground state (2 atoms, 9×9×9 k-mesh, further k-points of its own for the field's response): 4 s on 4 vCPUs (AMD EPYC).", "pydefect, finite-size charge corrections, 36 runs: 2 to 3 s each on 4 vCPUs, summing to 75 s.", "Its runs, timed or not, include those on the perfect crystal, and the semilocal search for the defect's structures."]}}